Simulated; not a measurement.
{"formula": "HfZrO4", "space_group": "Cmmm", "property": "a dopant's or impurity's charge states, levels and formation energy", "of": {"defect": "Ta on Hf's site"}, "series": ["Guests on Hf's site in HfZrO4 (Cmmm)", "Ta on Hf's site in different crystals"], "results": {"r²SCAN": {"method": {"name": "r²SCAN supercell at one k-point, searched from several starting structures in PBEsol, corrected for its size, and set against HSE06's band edges, with the energies of the states that are stable or nearly so from a larger supercell of 144 atoms", "program": "VASP 6.6.1 for the supercells and the alignment of the band edges, and our DFT code for the host's permittivities, gap in HSE06 and competing phases, with our own scripts for the search, the relaxations and the size correction", "known_error": "As it's run here, against 33 measured levels of 4d and 5d metals on a site (21 in Si or Ge), this method was 0.18 eV off on average, or 14% of the gap (35% at worst), and mostly too high, where guessing mid-gap is 26% off. Any that it didn't find in the gap (5) count as at its edge. That passed our mark. As it's run here, 16 levels of single donors were 0.12 eV from measured ones on average, or 39% of their mean depth. It gave no value for 4 more, which may be the harder ones. The tests of the method as it's run here weren't blind: the calculation, and our rules for which values count, were refined after results on those cases had been seen, though nothing was fitted to them. With earlier builds and no larger supercell, a blind test missed our pass mark on 20 donors, whose depths were 0.15 eV from measured ones on average (75% of the mean depth). Formation energies were checked only for 8 interstitial 3d metals in Si, and were 0.43 eV (16%) from measured ones on average, and mostly too low.", "formation_energies": "They are VASP's, all lowered by 0.39 eV, which is our DFT code's difference from it on single points at a charge of +1, each with its own elements. That is because VASP's PAW files here are lighter. At a charge of −2 the shifted energy still lies about 0.21 eV below our DFT code's. The codes' difference can change with the guest's valence and bonds, so at another charge most of that shift may not apply."}, "values": {"host_band_gap_in_HSE06_eV": 5.3, "stable_charges": [1, 0, -2, -3], "further_charges_may_be_stable": true, "transition_levels": [{"charges": "+1/0", "above_valence_band_eV": 4.44, "below_conduction_band_eV": 0.86}, {"charges": "0/-2", "above_valence_band_eV": 4.91, "below_conduction_band_eV": 0.38}, {"charges": "-2/-3", "above_valence_band_eV": 4.99, "below_conduction_band_eV": 0.31}], "formation_energy_with_fermi_level_at_valence_band_top_eV": {"+1": -3.99, "0": 0.45, "-1": 5.37, "-2": 10.27, "-3": 15.26}, "formation_energy_with_fermi_level_in_mid_gap_eV": -1.35, "growth_for_these_energies": {"favours_the_defect": "most", "chemical_potentials_from_elements_at_0_K_eV": {"Ta": -0.09, "Hf": -2.83}, "in_equilibrium_with": ["the phases into which the crystal would decompose, in its place", "solid Ta₄O₅ (structure by analogy)", "solid Ta₂O₅ (structure by analogy)", "solid HfO₂ from the Materials Project"]}, "unpaired_electrons": {"+1": 0, "0": 1, "-2": 1, "-3": 0}, "capture_of_a_carrier": {"charge_before": 0, "captures": "hole", "zero_phonon_line_eV": 4.44, "relaxation_energy_eV": 1.08, "mean_phonon_energy_meV": 80, "huang_rhys_factor": 13.5, "classical_barrier_to_nonradiative_capture_eV": 2.62, "emission_peak_if_radiative_eV": 3.36, "emission_width_at_300_K_eV": 0.72}}, "bader_charges": {"method": "Bader's partition of r²SCAN's density in our DFT code, on VASP's structures and spins, in units of e. They are usually much smaller than formal charges.", "by_the_cell's_charge": {"+1": {"guest": 3.08, "atom_that_it_replaces": 2.75, "nearest_neighbours": [{"element": "O", "count": 6, "mean_charge": -1.33, "in_the_perfect_crystal": -1.37}]}, "0": {"guest": 2.66, "atom_that_it_replaces": 2.75, "nearest_neighbours": [{"element": "O", "count": 6, "mean_charge": -1.35, "in_the_perfect_crystal": -1.37}]}, "−2": {"guest": 2.27, "atom_that_it_replaces": 2.75, "nearest_neighbours": [{"element": "O", "count": 6, "mean_charge": -1.35, "in_the_perfect_crystal": -1.37}]}, "−3": {"guest": 1.79, "atom_that_it_replaces": 2.75, "nearest_neighbours": [{"element": "O", "count": 5, "mean_charge": -1.35, "in_the_perfect_crystal": -1.37}]}}}, "second_code": {"method": "Our DFT code repeated the stable states in r²SCAN as single points on VASP's structures and spins, with its own PAW files and its own energies of the elements. It then searched each for a lower electronic state, with the spin free and the atoms held. The structures, the band edges, any change in a larger supercell and any hydrogen-like estimate are taken from the first calculation, so those aren't checked.", "levels_above_valence_band": {"(+1/0)": {"VASP_eV": 4.44, "dft_eV": 4.52, "difference_as_percent_of_the_gap": 1.5}, "(0/−2)": {"VASP_eV": 4.91, "dft_eV": 4.98, "difference_as_percent_of_the_gap": 1.2}, "(−2/−3)": {"VASP_eV": 4.99, "dft_eV": 4.94, "difference_as_percent_of_the_gap": -0.9}}, "formation_energy_from_the_elements_in_mid_gap": {"dft_eV": 1.4, "difference_as_percent": -21.7}, "search_by_charge": {"+1": "It found no state more than 0.05 eV lower.", "0": "It found no state more than 0.05 eV lower.", "−2": "It found no state more than 0.05 eV lower.", "−3": "It found no state more than 0.05 eV lower."}}, "g0w0": {"method": "Our DFT code ran G₀W₀ from r²SCAN, without spin–orbit coupling, on the host's own cell, with a k-mesh of 5×3×3, and on the defect's closed shells, with the supercell's 72 sites and one k-point. A closed shell's quasiparticle gives the level with the atoms held, and our own code corrects that for the cell's size, taking its charge as a point. VASP's energy of the relaxation that follows is added where an electron leaves, and subtracted where one arrives. A level that takes several electrons at once is the mean of its steps. These levels weren't converged in the cell's size or checked against measurements, and a d or f level can depend strongly on the functional from which G₀W₀ starts.", "host's_gap_eV": 5.73, "levels": {"(+1/0)": {"r²SCAN's_level_as_percent_of_HSE06's_gap": 84, "G₀W₀'s_level_above_its_valence_band_eV": 4.79, "as_percent_of_its_gap": 84, "steps": [{"from_charge": 1, "to_charge": 0, "G₀W₀'s_level_with_the_atoms_held_eV": 5.49, "r²SCAN's_relaxation_energy_eV": 0.71}]}, "(−2/−3)": {"r²SCAN's_level_as_percent_of_HSE06's_gap": 94, "G₀W₀'s_level_above_its_valence_band_eV": 5.15, "as_percent_of_its_gap": 90, "steps": [{"from_charge": -3, "to_charge": -2, "G₀W₀'s_level_with_the_atoms_held_eV": 3.64, "r²SCAN's_relaxation_energy_eV": 1.35, "change_in_a_larger_supercell_eV": 0.16}]}}}}, "HSE06": {"method": {"name": "HSE06 supercell at one k-point, with the atoms relaxed from where r²SCAN left them after a search in PBEsol, and corrected for its size, with r²SCAN's changes of energy in a larger supercell of 144 atoms", "program": "Our DFT code, after the semilocal runs in VASP 6.6.1, with our own scripts for the search, the relaxations and the size correction", "known_error": "As it's run here, against 33 measured levels of 4d and 5d metals on a site (21 in Si or Ge), this method was 0.12 eV off on average, or 10% of the gap (32% at worst), and mostly too high, where guessing mid-gap is 26% off. Any that it didn't find in the gap (6) count as at its edge. That passed our mark. As it's run here, 19 levels of single donors were 0.10 eV from measured ones on average, or 32% of their mean depth. It gave no value for 1 more, which may be the harder ones. The tests of the method as it's run here weren't blind: the calculation, and our rules for which values count, were refined after results on those cases had been seen, though nothing was fitted to them. With an earlier build of VASP, no larger supercell and the atoms held, a blind test missed our pass mark on 20 donors, whose depths were 0.13 eV from measured ones on average (59% of the mean depth)."}, "values": {"host_band_gap_eV": 5.36, "stable_charges": [1, 0, -3], "further_charges_may_be_stable": true, "transition_levels": [{"charges": "+1/0", "above_valence_band_eV": 4.52, "below_conduction_band_eV": 0.83}, {"charges": "0/-3", "above_valence_band_eV": 5.14, "below_conduction_band_eV": 0.22}], "capture_of_a_carrier": {"charge_before": 0, "captures": "hole", "zero_phonon_line_eV": 4.52, "relaxation_energy_eV": 1.09, "mean_phonon_energy_meV": 80, "huang_rhys_factor": 13.7, "classical_barrier_to_nonradiative_capture_eV": 2.7, "emission_peak_if_radiative_eV": 3.43, "emission_width_at_300_K_eV": 0.73}}}, "DD-RSH-CAM": {"method": {"name": "DD-RSH-CAM supercell at one k-point, with the atoms relaxed from where r²SCAN left them after a search in PBEsol, and corrected for its size, with r²SCAN's changes of energy in a larger supercell of 144 atoms", "program": "Our DFT code, after the semilocal runs in VASP 6.6.1, with our own scripts for the search, the relaxations and the size correction", "known_error": "As it's run here, against 31 measured levels of 4d and 5d metals on a site (21 in Si or Ge), this method was 0.17 eV off on average, or 13% of the gap (32% at worst), and mostly too high, where guessing mid-gap is 25% off. Any that it didn't find in the gap (6) count as at its edge. That passed our mark. It gave no value for 2 more. As it's run here, 20 levels of single donors were 0.15 eV from measured ones on average, or 50% of their mean depth, and mostly too deep. The tests of the method as it's run here weren't blind: the calculation, and our rules for which values count, were refined after results on those cases had been seen, though nothing was fitted to them. With an earlier build of VASP, no larger supercell and the atoms held, a blind test missed our pass mark on 17 donors, whose depths were 0.19 eV from measured ones on average (79% of the mean depth)."}, "values": {"host_band_gap_eV": 6.52, "stable_charges": [1, 0, -1, -3], "further_charges_may_be_stable": true, "transition_levels": [{"charges": "+1/0", "above_valence_band_eV": 5.2, "below_conduction_band_eV": 1.32}, {"charges": "0/-1", "above_valence_band_eV": 5.89, "below_conduction_band_eV": 0.64}, {"charges": "-1/-3", "above_valence_band_eV": 6.08, "below_conduction_band_eV": 0.44}], "capture_of_a_carrier": {"charge_before": 0, "captures": "hole", "zero_phonon_line_eV": 5.2, "relaxation_energy_eV": 1.18, "mean_phonon_energy_meV": 81, "huang_rhys_factor": 14.6, "classical_barrier_to_nonradiative_capture_eV": 3.42, "emission_peak_if_radiative_eV": 4.02, "emission_width_at_300_K_eV": 0.76}}}}, "formation_energy_from_the_elements_in_mid_gap": {"about": "The guest comes from its element at 0 K, and any atom that it replaces returns to its own, so no compound limits their chemical potentials. The Fermi level is in the middle of HSE06's gap, and each method has its own lowest charge there. The elements have r²SCAN's structures and magnetic orders in each method, but for weak moments and moves worth under 0.05 eV, and any change that r²SCAN found in a larger supercell is added in each. Unless it's noted otherwise, the r²SCAN and rev-vdW-DF2 values are VASP's, shifted by our DFT code's difference from it on single points in r²SCAN. The HSE06 value comes from the same code and supercells as its levels, with no dispersion forces. The rev-vdW-DF2 value comes from single points in VASP on r²SCAN's structures and spins, at each charge within 0.5 eV of the lowest in r²SCAN. HSE06's and rev-vdW-DF2's formation energies haven't been checked against measurements. HSE06's value rests on elemental Hf and Ta, and a hybrid is poorly suited to a metal with partly filled d bands. The shift of VASP's values is 0.39 eV downwards.", "r²SCAN": {"program": "VASP, shifted towards our DFT code", "charge": 1, "energy_eV": 1.4}, "HSE06": {"program": "our DFT code", "charge": 1, "energy_eV": 1.36, "by_charge_with_fermi_level_at_valence_band_top_eV": {"+1": -1.32, "0": 3.2, "−3": 18.61}}, "rev-vdW-DF2": {"program": "VASP, shifted towards our DFT code", "charge": 1, "energy_eV": 1.33}, "agreement": {"on_the_sign": "they agree", "spread_eV": 0.07, "spread_as_percent_of_the_mean_size": 5}}, "explaining_quantities": {"about": "These are for the first supercell, and the charges that came out stable, except those whose energy is only an estimate. Each functional relaxes from the last one's structure, and stops once it's predicted to gain under 8 meV more (16 in r²SCAN, after its first step), so distances may be a few hundredths of an Å off its own minimum, or still the last one's. One k-point can split bonds that should be equal, by as much as 6% for a soft centre in a narrow gap, and so a splitting of that size doesn't show a real distortion. A guest's move off its site may be false too. Orbitals are Kohn–Sham ones at the supercell's one k-point, which misses the band edges, and count from that functional's own valence-band top with no correction for the cell's charge, so they aren't transition levels. The nearest atoms needn't all be bonded.", "host_band_edges_on_r²SCAN's_structure_with_the_mean_potentials_aligned": {"r²SCAN": {"valence_band_top_eV": 0.0, "conduction_band_bottom_eV": 4.17}, "HSE06": {"valence_band_top_eV": -0.7, "conduction_band_bottom_eV": 4.59}}, "host_static_permittivity_in_r²SCAN_principal_values": [27.3, 30.3, 32.2], "r²SCAN": {"moments_and_shares": "within VASP's atomic spheres", "nearest_atoms_of_the_replaced_atom_Å": {"O": [2.08, 2.08, 2.09, 2.09, 2.09, 2.09]}, "by_charge": {"+1": {"no_atom_moved_in_this_functional": true, "nearest_atoms_Å": {"O": [2.0, 2.0, 2.01, 2.01, 2.01, 2.02]}, "guest_off_its_site_Å": 0.01, "largest_move_of_a_host_atom_Å": 0.09, "the_cell's_moment_μB": 0, "highest_filled_orbital": {"eV": -0.14, "percent_on_the_guest": 0}, "lowest_empty_orbital": {"eV": 4.1, "percent_on_the_guest": 55}}, "0": {"nearest_atoms_Å": {"O": [2.02, 2.02, 2.11, 2.11, 2.11, 2.11]}, "guest_off_its_site_Å": 0.0, "largest_move_of_a_host_atom_Å": 0.06, "the_cell's_moment_μB": 1, "moment_on_the_guest_μB": 0.68, "highest_filled_orbital": {"eV": 3.46, "percent_on_the_guest": 73}, "lowest_empty_orbital": {"eV": 4.25, "percent_on_the_guest": 37}}, "-2": {"nearest_atoms_Å": {"O": [2.04, 2.04, 2.06, 2.06, 2.26, 2.26]}, "guest_off_its_site_Å": 0.32, "largest_move_of_a_host_atom_Å": 0.28, "the_cell's_moment_μB": 1, "moment_on_the_guest_μB": 0.58, "highest_filled_orbital": {"eV": 3.85, "percent_on_the_guest": 52}, "lowest_empty_orbital": {"eV": 4.3, "percent_on_the_guest": 2}}, "-3": {"nearest_atoms_Å": {"O": [2.0, 2.11, 2.12, 2.13, 2.16, 2.49]}, "guest_off_its_site_Å": 0.38, "largest_move_of_a_host_atom_Å": 0.95, "the_cell's_moment_μB": 0, "highest_filled_orbital": {"eV": 2.88, "percent_on_the_guest": 38}, "lowest_empty_orbital": {"eV": 4.26, "percent_on_the_guest": 19}}}}, "HSE06": {"moments_and_shares": "Hirshfeld's and Voronoi's, in our DFT code", "nearest_atoms_of_the_replaced_atom_Å": {"O": [2.09, 2.09, 2.1, 2.1, 2.1, 2.1]}, "by_charge": {"+1": {"nearest_atoms_Å": {"O": [1.98, 1.99, 1.99, 2.0, 2.01, 2.01]}, "guest_off_its_site_Å": 0.01, "largest_move_of_a_host_atom_Å": 0.11, "the_cell's_moment_μB": 0, "highest_filled_orbital": {"eV": -0.13, "percent_on_the_guest": 0}, "lowest_empty_orbital": {"eV": 5.36, "percent_on_the_guest": 33}}, "0": {"nearest_atoms_Å": {"O": [2.01, 2.01, 2.1, 2.1, 2.1, 2.1]}, "guest_off_its_site_Å": 0.0, "largest_move_of_a_host_atom_Å": 0.08, "the_cell's_moment_μB": 1, "moment_on_the_guest_μB": 0.72, "highest_filled_orbital": {"eV": 3.8, "percent_on_the_guest": 60}, "lowest_empty_orbital": {"eV": 5.47, "percent_on_the_guest": 14}}, "-3": {"nearest_atoms_Å": {"O": [1.99, 2.11, 2.12, 2.12, 2.15, 2.5]}, "guest_off_its_site_Å": 0.37, "largest_move_of_a_host_atom_Å": 0.94, "the_cell's_moment_μB": 0, "highest_filled_orbital": {"eV": 3.48, "percent_on_the_guest": 33}, "lowest_empty_orbital": {"eV": 5.45, "percent_on_the_guest": 10}}}}, "DD-RSH-CAM": {"moments_and_shares": "Hirshfeld's and Voronoi's, in our DFT code", "nearest_atoms_of_the_replaced_atom_Å": {"O": [2.09, 2.09, 2.09, 2.09, 2.1, 2.1]}, "by_charge": {"+1": {"nearest_atoms_Å": {"O": [1.99, 1.99, 2.0, 2.0, 2.01, 2.01]}, "guest_off_its_site_Å": 0.01, "largest_move_of_a_host_atom_Å": 0.11, "the_cell's_moment_μB": 0, "highest_filled_orbital": {"eV": -0.13, "percent_on_the_guest": 0}, "lowest_empty_orbital": {"eV": 6.48, "percent_on_the_guest": 36}}, "0": {"nearest_atoms_Å": {"O": [2.02, 2.02, 2.1, 2.1, 2.1, 2.1]}, "guest_off_its_site_Å": 0.0, "largest_move_of_a_host_atom_Å": 0.08, "the_cell's_moment_μB": 1, "moment_on_the_guest_μB": 0.74, "highest_filled_orbital": {"eV": 3.92, "percent_on_the_guest": 62}, "lowest_empty_orbital": {"eV": 6.65, "percent_on_the_guest": 12}}, "-1": {"nearest_atoms_Å": {"O": [2.11, 2.11, 2.15, 2.15, 2.16, 2.16]}, "guest_off_its_site_Å": 0.0, "largest_move_of_a_host_atom_Å": 0.07, "the_cell's_moment_μB": 2, "moment_on_the_guest_μB": 1.42, "highest_filled_orbital": {"eV": 4.79, "percent_on_the_guest": 59}, "lowest_empty_orbital": {"eV": 6.68, "percent_on_the_guest": 9}}, "-3": {"nearest_atoms_Å": {"O": [2.0, 2.11, 2.12, 2.13, 2.16, 2.52]}, "guest_off_its_site_Å": 0.37, "largest_move_of_a_host_atom_Å": 0.92, "the_cell's_moment_μB": 0, "highest_filled_orbital": {"eV": 3.93, "percent_on_the_guest": 35}, "lowest_empty_orbital": {"eV": 6.62, "percent_on_the_guest": 10}}}}}, "structure": {"host": {"relaxed_in": "r²SCAN", "relaxed_by": "our DFT code", "cell": {"a": 6.855, "b": 6.871, "c": 3.238}, "sites": [["Hf", "2a", 0, 0, 0], ["Zr", "2c", 0.5, 0, 0.5], ["O", "4g", 0.3043, 0, 0], ["O", "4j", 0, 0.1935, 0.5]], "starting_structure": "a calculated one from the Materials Project"}, "defect_in_r²SCAN": {"supercell_vectors_Å": [[6.855, -6.871, 0.0], [-6.855, -6.871, 0.0], [0.0, 0.0, -9.715]], "the_16_nearest_atoms_from_the_guest_by_charge_Å": {"+1": [["O", 0.0, 1.28, 1.53], ["O", 0.0, 1.29, -1.53], ["O", 0.0, -1.3, 1.53], ["O", 2.01, -0.01, 0.0], ["O", -2.01, -0.01, 0.0], ["O", 0.0, -1.3, -1.54], ["Hf", 0.0, -0.01, -3.24], ["Hf", 0.0, -0.01, 3.25], ["O", 1.34, 3.44, 0.0], ["O", -1.34, 3.44, 0.0], ["O", -1.34, -3.45, 0.0], ["O", 1.34, -3.45, 0.0], ["Zr", 3.43, -0.01, 1.63], ["Zr", -3.43, -0.01, -1.63], ["Zr", 3.44, -0.01, -1.63], ["Zr", -3.44, -0.01, 1.63]], "0": [["O", -2.02, 0.0, 0.0], ["O", 2.02, 0.0, 0.0], ["O", 0.0, -1.33, 1.63], ["O", 0.0, -1.33, -1.63], ["O", 0.0, 1.33, 1.63], ["O", 0.0, 1.33, -1.63], ["Hf", 0.0, 0.0, 3.23], ["Hf", 0.0, 0.0, -3.23], ["O", -1.35, 3.45, 0.0], ["O", 1.35, 3.45, 0.0], ["O", -1.35, -3.45, 0.0], ["O", 1.35, -3.45, 0.0], ["Zr", 0.0, 3.43, 1.62], ["Zr", 0.0, 3.43, -1.62], ["Zr", 3.43, 0.0, 1.63], ["Zr", -3.42, 0.0, -1.63]], "-2": [["O", 2.03, -0.25, 0.0], ["O", -2.03, -0.26, 0.0], ["O", 0.02, 0.95, 1.83], ["O", -0.01, 0.95, -1.83], ["O", 0.0, -1.63, 1.56], ["O", 0.0, -1.63, -1.56], ["Hf", 0.0, -0.47, -3.24], ["Hf", 0.0, -0.47, 3.25], ["Zr", 0.0, 2.97, -1.5], ["Zr", 0.0, 2.97, 1.5], ["O", -1.44, 3.37, -0.01], ["O", 1.44, 3.37, 0.01], ["Zr", 3.41, -0.31, 1.61], ["Zr", -3.41, -0.31, -1.61], ["Zr", 3.41, -0.3, -1.62], ["Zr", -3.41, -0.3, 1.62]], "-3": [["O", -1.92, -0.42, -0.37], ["O", 0.08, 0.95, -1.88], ["O", 2.07, -0.32, -0.27], ["O", 1.0, 0.9, 1.65], ["O", 0.11, -1.65, 1.39], ["O", 0.07, -1.68, -1.83], ["Hf", 0.06, -0.34, 3.02], ["Zr", 0.08, 2.78, 1.37], ["Zr", -3.04, -0.21, 1.42], ["Zr", 0.06, 2.98, -1.68], ["Hf", 0.06, -0.43, -3.41], ["O", 1.49, 3.24, -0.16], ["Zr", 3.24, -0.21, 1.49], ["O", -1.34, 3.35, -0.18], ["O", -1.98, -0.44, 3.24], ["Zr", -3.41, -0.31, -1.79]]}}}, "notes": {"on all the methods": ["Charges from +1 to −3 were calculated, in a supercell of 72 atoms whose images lie 9.7 Å apart. There, at one mean-value k-point, away from Γ, VASP relaxed 75 defect structures with PBEsol, and then, with r²SCAN, the best at each charge that the defect held. A relaxation stops, often at its first step in the second functional, once it is predicted to gain under 4 meV more in the first or 8 meV in the second (16 after its first step), and that gain is counted. One that runs out of steps may have up to 50 meV left. The size correction (after Kumagai and Oba) uses a static permittivity of 27 to 32 by axis. Of the structures in PBEsol, 44 began from random distortions, at charges of +1, 0, −1, −2 and −3. Where PBEsol left other forms near the best there, the lowest few were relaxed in r²SCAN too. Last, six in PBEsol began from the best structure of a nearby charge. That stage found no clearly lower state that is counted.", "Only the nearest neighbours are listed, so longer bonds may be left out.", "Every value leaves out spin–orbit coupling, which in r²SCAN hardly changes the host's gap. It is strong in the 5d shell of Ta, so any level or spin that involves that shell is less sure.", "The host was relaxed with its symmetry kept. On a coarser k-mesh that both codes took, VASP's gap with the supercell's PAW files differs from our DFT code's in HSE06 by −0.014 eV (−0.3%), and in DD-RSH-CAM by −0.007 eV (−0.1%).", "DD-RSH-CAM's share of exact exchange comes from the electronic permittivity in r²SCAN, and wasn't made self-consistent. Fitted to the screening in the random-phase approximation on r²SCAN's bands, its inverse range is 1.44 Å⁻¹.", "The search can still miss a lower structure. In 91 settled defects of a random sample, twelve further random starting structures at each charge that they held lowered the least energy at some Fermi level by over 0.1 eV in 11, in r²SCAN's first supercell. The median of those falls was 0.4 eV (17% of the gap), and the largest 1.9 eV. Counting unstable charges too, 27 of 424 states fell by over 0.1 eV. This record's values include no such further random structures.", "To scale any error here, 0.1 eV is 1.9% of this crystal's gap in HSE06. The tests and other runs of ours that the methods' notes cite mostly used earlier builds of the programs."], "on r²SCAN": ["Aligned by the mean electrostatic potential, HSE06's valence-band top lies 0.70 eV below r²SCAN's, and its conduction-band bottom 0.42 eV above r²SCAN's, whose gap is 4.17 eV with the supercell's settings. Unless it is said below, a deep level stays put while those edges move, so its depth changes by that edge's shift.", "With r²SCAN, VASP also relaxed the states that are stable or nearly so in a larger supercell, of 144 atoms whose images lie 13.7 Å apart, and corrected them likewise. That changed their energies by +0.01 eV at +1, +0.01 eV at 0, −0.01 eV at −1, +0.02 eV at −2 and +0.18 eV at −3. The results include those changes, while the structures and the relaxation that follows a capture are the first cell's. Any other charge takes the change of the nearest one that was repeated. Counting from the valence-band top, the first cell alone gave (+1/0) at 4.44 eV; (0/−3) at 4.88 eV. A still larger cell might move (−2/−3) by up to as much again, either way.", "The level (0/−2) takes more than one electron at once, but there the charge −1 lies 0.01 eV higher, so near that a negative U isn't shown.", "At a charge of +1, it has 6 O at 2.01 Å, where Hf had 6 O at 2.09 Å. At a charge of 0, with one unpaired electron and 79% of the atoms' spin on one Ta, it has 6 O at 2.02 to 2.11 Å, where Hf had 6 O at 2.09 Å. At a charge of −2, with one unpaired electron and 52% of the atoms' spin on one Ta, it has 6 O at 2.04 to 2.26 Å, where Hf had 6 O at 2.09 Å, and lies 0.3 Å off the site. At a charge of −3, it has 5 O at 2.00 to 2.16 Å, where Hf had 6 O at 2.09 Å (of which 1 O is now 2.49 Å away), and lies 0.4 Å off the site, and one O atom has moved 0.9 Å off its site.", "These energies put the crystal 53 meV per atom above its competing phases of other formulas, so it is taken as level with them, which narrows the chemical potentials' range or fixes them.", "At a charge of 0 the defect can capture a hole from the valence-band top, which frees 4.44 eV. The atoms then move, by 1.2 amu^½ Å in mass-weighted distance, and give 1.08 eV to phonons, so the emission peaks at 3.36 eV. Of that relaxation, 0.39 eV is the correction for the cell's size, mostly for the ions' polarisation beyond it. The motion and its forces are only those within the cell. By the forces that set off that motion, the phonons' mean energy is 80 meV, and so the Huang–Rhys factor is 14. That makes the band 0.69 eV wide at half its height in the cold, and 0.72 eV at 300 K. The two states' parabolas cross 2.6 eV up, which is the classical barrier to capture without light. Any error in HSE06's gap passes into these energies. Stiff modes rule the phonons' mean energy, so the Huang–Rhys factor is a lower bound. This isn't the light of a transition within Ta's own d or f shells, which wasn't calculated. The hole is taken from its band's edge, though by this method it first traps itself in this crystal, by 0.34 eV, which would lower the zero-phonon line by as much. In our tests of an earlier version of this method in GaN, emission peaks were 0.15 to 0.9 eV too low, or 4 to 26% of its gap.", "Where Ta has a partly filled d or f shell, its levels are less sure, since r²SCAN misplaces such a shell.", "O₂ is taken as no richer than at 1000 K and 1 bar, and all else is at 0 K. With the Fermi level less than 3.99 eV above the valence-band top, or less than 0.21 eV below the conduction-band bottom, its energy is below zero, so it would form until it had pushed the Fermi level back. No growth is in equilibrium with so unstable a crystal. ", "The level (0/−2) lies inside r²SCAN's own conduction band, and would leave the gap if it moved with that edge to HSE06's. The level (−2/−3) lies inside r²SCAN's own conduction band, and would leave the gap if it moved with that edge to HSE06's. By this method, the last electron at a charge of −2 and −3 is bound hardly more deeply, if at all, than one that traps itself in the perfect crystal, which gains 0.37 eV with its self-interaction avoided. So it may belong or pass to the host, and those charges may not be stable. HSE06 often makes so wide a gap too narrow, by a few tenths of an eV or, in the widest, by over 2 eV, so levels may lie further from one edge or both than is given, and one just inside the true gap may be missed. The edges' error also passes into the formation energies of charged states, and of those with a shallow or localised carrier.", "The chemical potentials rest on energies at 0 K in r²SCAN, by our DFT code, of the elements, the host and any competing phases, each relaxed within its symmetry and searched for lower magnetic states in small cells. Those phases were picked from lists of known and predicted crystals by earlier calculations and learned potentials' estimates, so one may have been missed. Unmeasured cells that seem to be only the host with a little of the guest weren't counted.", "The potentials depend on a compound of which our lists have no measured structure. If it isn't really so stable, the defect would usually cost less."], "on HSE06": ["Our DFT code then relaxed the perfect cell and six of the defect's structures in HSE06, on the same lattice. The perfect cell's atoms moved by up to 0.01 Å, which gained 0.09 eV, and the defect's structures were given the same moves beforehand. The valence-band top and the gap of 5.36 eV are HSE06's by our DFT code for the crystal's own cell, whose atoms were relaxed likewise, but on a k-mesh and with its symmetry kept. That widened the gap by 0.06 eV.", "At each structure's end our DFT code searched for a lower electronic state, with the net spin free. The atoms were held in that search, so it can miss a state that is lower only once they have moved. For the states that count it found none more than 0.03 eV lower.", "With r²SCAN, VASP also relaxed the states that are stable or nearly so in a larger supercell, of 144 atoms whose images lie 13.7 Å apart, and corrected them likewise. That changed their energies by +0.01 eV at +1, +0.01 eV at 0, −0.01 eV at −1, +0.02 eV at −2 and +0.18 eV at −3. HSE06 wasn't run in that cell, and its energies at those charges are given the same changes. A still larger cell might move a level by up to as much again, either way. Any other charge takes the change of the nearest one that was repeated.", "As the Fermi level rises through the gap, the defect's charge goes from +1 to 0, then −3. (+1/0) lies 4.52 eV above the valence-band top and 0.83 eV below the conduction-band bottom. (0/−3) lies 5.14 eV above the valence-band top and 0.22 eV below the conduction-band bottom. It takes more than one electron at once, but there the charge −1 lies 0.01 eV higher and −2 lies 0.05 eV higher, so near that a negative U isn't shown.", "Counting from the valence-band top, the study from r²SCAN's energies, in HSE06's gap of 5.30 eV on r²SCAN's structure, has (+1/0) at 4.44 eV; (0/−2) at 4.91 eV; (−2/−3) at 4.99 eV.", "At a charge of +1, it has 6 O at 2.00 Å, where Hf had 6 O at 2.10 Å. At a charge of 0, with one unpaired electron and 72% of the atoms' spin on one Ta, it has 6 O at 2.01 to 2.10 Å, where Hf had 6 O at 2.10 Å. At a charge of −3, it has 5 O at 1.99 to 2.15 Å, where Hf had 6 O at 2.10 Å (of which 1 O is now 2.50 Å away), and lies 0.4 Å off the site, and one O atom has moved 0.9 Å off its site.", "The defect's own relaxation in HSE06 gained 0.02 eV at +1, 0.01 eV at 0, 0.02 eV at −1, 0.04 eV at −2 and 0.03 eV at −3.", "At a charge of 0 the defect can capture a hole from the valence-band top, which frees 4.52 eV. The atoms then move, by 1.2 amu^½ Å in mass-weighted distance, and give 1.09 eV to phonons, so the emission peaks at 3.43 eV. Of that relaxation, 0.40 eV is the correction for the cell's size, mostly for the ions' polarisation beyond it. The motion and its forces are only those within the cell. By the forces that set off that motion, the phonons' mean energy is 80 meV, and so the Huang–Rhys factor is 14. That makes the band 0.70 eV wide at half its height in the cold, and 0.73 eV at 300 K. The two states' parabolas cross 2.7 eV up, which is the classical barrier to capture without light. Any error in HSE06's gap passes into these energies. Stiff modes rule the phonons' mean energy, so the Huang–Rhys factor is a lower bound. This isn't the light of a transition within Ta's own d or f shells, which wasn't calculated. This hybrid's light, as it's calculated here, wasn't checked against measurement.", "Where Ta has a partly filled d or f shell, its levels are less sure, since its starting structures and spins come from semilocal functionals, and a hybrid too can misplace such a shell. That near the conduction-band bottom, and at so high a charge, (0/−3) may not lie in the gap at all, given the error of the correction for the cell's size.", "In the study in r²SCAN, the last electron at a charge of −3 is bound hardly more deeply, if at all, than one that traps itself in the perfect crystal, which gains 0.37 eV with its self-interaction avoided. So it may belong or pass to the host, and that charge may not be stable. HSE06 often makes so wide a gap too narrow, by a few tenths of an eV or, in the widest, by over 2 eV, so levels may lie further from one edge or both than is given, and one just inside the true gap may be missed."], "on DD-RSH-CAM": ["Our DFT code then relaxed the perfect cell and six of the defect's structures in DD-RSH-CAM, on the same lattice. The perfect cell's atoms moved by up to 0.02 Å, which gained 0.13 eV, and the defect's structures were given the same moves beforehand. The valence-band top and the gap of 6.52 eV are DD-RSH-CAM's by our DFT code for the crystal's own cell, whose atoms were relaxed likewise, but on a k-mesh and with its symmetry kept. That widened the gap by 0.09 eV. DD-RSH-CAM's share of exact exchange falls from 100% at short range to 22% at long range, which is the inverse of the crystal's electronic permittivity, and is half way between at 0.3 Å. Where a band edge is made of d levels whose shell isn't full, DD-RSH-CAM's gap can be far too wide: by 1 to 3 eV in the monoxides from MnO to NiO (Liu et al., 2020, J. Phys.: Condens. Matter 32, 015502). In our tests it is 0.7 eV too wide in TiO₂, whose shell is empty, and in LiCoO₂, whose cobalt has no moment, it is 6.5 eV where HSE06 gives 4.2.", "At each structure's end our DFT code searched for a lower electronic state, with the net spin free. The atoms were held in that search, so it can miss a state that is lower only once they have moved. For the states that count it found none more than 0.03 eV lower.", "With r²SCAN, VASP also relaxed the states that are stable or nearly so in a larger supercell, of 144 atoms whose images lie 13.7 Å apart, and corrected them likewise. That changed their energies by +0.01 eV at +1, +0.01 eV at 0, −0.01 eV at −1, +0.02 eV at −2 and +0.18 eV at −3. DD-RSH-CAM wasn't run in that cell, and its energies at those charges are given the same changes. A still larger cell might move a level by up to as much again, either way. Any other charge takes the change of the nearest one that was repeated.", "As the Fermi level rises through the gap, the defect's charge goes from +1 to 0, then −1, then −3. (+1/0) lies 5.20 eV above the valence-band top and 1.32 eV below the conduction-band bottom. (0/−1) lies 5.89 eV above the valence-band top and 0.64 eV below the conduction-band bottom. (−1/−3) lies 6.08 eV above the valence-band top and 0.44 eV below the conduction-band bottom. It takes more than one electron at once, but there the charge −2 lies 0.02 eV higher, so near that a negative U isn't shown.", "Counting from the valence-band top, the study from r²SCAN's energies, in HSE06's gap of 5.3 eV, has (+1/0) at 4.44 eV; (0/−2) at 4.91 eV; (−2/−3) at 4.99 eV. That puts (+1/0) 0.86 eV, (0/−2) 0.39 eV and (−2/−3) 0.31 eV below HSE06's conduction-band bottom.", "At a charge of +1, it has 6 O at 2.00 Å, where Hf had 6 O at 2.10 Å. At a charge of 0, with one unpaired electron and 74% of the atoms' spin on one Ta, it has 6 O at 2.02 to 2.10 Å, where Hf had 6 O at 2.10 Å. At a charge of −1, with two unpaired electrons and 71% of the atoms' spin on one Ta, it has 6 O at 2.11 to 2.16 Å, where Hf had 6 O at 2.10 Å. At a charge of −3, it has 5 O at 2.00 to 2.16 Å, where Hf had 6 O at 2.10 Å (of which 1 O is now 2.52 Å away), and lies 0.4 Å off the site, and one O atom has moved 0.9 Å off its site.", "The defect's own relaxation in DD-RSH-CAM gained 0.03 eV at +1, 0.01 eV at 0, 0.04 eV at −1, 0.09 eV at −2 and 0.06 eV at −3.", "At a charge of 0 the defect can capture a hole from the valence-band top, which frees 5.20 eV. The atoms then move, by 1.3 amu^½ Å in mass-weighted distance, and give 1.18 eV to phonons, so the emission peaks at 4.02 eV. Of that relaxation, 0.41 eV is the correction for the cell's size, mostly for the ions' polarisation beyond it. The motion and its forces are only those within the cell. By the forces that set off that motion, the phonons' mean energy is 81 meV, and so the Huang–Rhys factor is 15. That makes the band 0.73 eV wide at half its height in the cold, and 0.76 eV at 300 K. The two states' parabolas cross 3.4 eV up, which is the classical barrier to capture without light. Any error in DD-RSH-CAM's gap passes into these energies. Stiff modes rule the phonons' mean energy, so the Huang–Rhys factor is a lower bound. This isn't the light of a transition within Ta's own d or f shells, which wasn't calculated. This hybrid's light, as it's calculated here, wasn't checked against measurement.", "Where Ta has a partly filled d or f shell, its levels are less sure, since its starting structures and spins come from semilocal functionals, and a hybrid too can misplace such a shell.", "In the study in r²SCAN, the last electron at a charge of −1 and −3 is bound hardly more deeply, if at all, than one that traps itself in the perfect crystal, which gains 0.37 eV with its self-interaction avoided. So it may belong or pass to the host, and those charges may not be stable."]}, "run_times": ["HSE06 single point, with a search for lower states, in our DFT code, 2 runs (72 atoms): 307 to 493 s each on 8 vCPUs (AMD EPYC, Intel Xeon).", "HSE06 relaxation, with a search for lower states, in our DFT code, 7 runs (72 atoms): 308 to 3,548 s each on 8 vCPUs (AMD EPYC, Intel Xeon).", "HSE06 band edges of the host in our DFT code (6 atoms): 9 s on 16 vCPUs (AMD EPYC).", "HSE06 relaxation of the host's own cell in our DFT code (6 atoms): 38 s on 8 vCPUs (Intel Xeon).", "HSE06 band edges of the host in our DFT code (6 atoms): 15 s on 8 vCPUs (AMD EPYC).", "DD-RSH-CAM single point, with a search for lower states, in our DFT code, 2 runs (72 atoms): 269 to 762 s each on 8 vCPUs (AMD EPYC).", "DD-RSH-CAM relaxation, with a search for lower states, in our DFT code, 7 runs (72 atoms): 475 to 7,126 s each on 8 vCPUs (AMD EPYC, Intel Xeon).", "DD-RSH-CAM band edges of the host in our DFT code (6 atoms): 15 s on 16 vCPUs (AMD EPYC).", "DD-RSH-CAM relaxation of the host's own cell in our DFT code (6 atoms): 37 s on 8 vCPUs (AMD EPYC).", "DD-RSH-CAM band edges of the host in our DFT code (6 atoms): 45 s on 8 vCPUs (Intel Xeon).", "HSE06 single point of a reference in our DFT code, 2 runs (1 to 2 atoms): 27 to 61 s each on 8 vCPUs (AMD EPYC).", "r²SCAN single point, with a search for lower states, in our DFT code, 5 runs (72 atoms): 51 to 367 s each on 8 vCPUs (AMD EPYC, Intel Xeon).", "r²SCAN single point of a reference in our DFT code, 2 runs (1 to 2 atoms): 4 to 7 s each on 8 vCPUs (AMD EPYC).", "G₀W₀ of the host in our DFT code (6 atoms): 7 s on 16 vCPUs (AMD EPYC).", "G₀W₀ of a doped supercell in our DFT code, 2 runs (72 atoms): 106 to 258 s each on 16 vCPUs (AMD EPYC, Intel Xeon)."]}